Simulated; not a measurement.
{"series": "Permittivity and gap: Ruddlesden–Popper Srₙ₊₁SnₙO₃ₙ₊₁, stress-free", "what_changes": "n", "about": "These values are gathered from the members' own records, and the series may have further members that aren't given here. A pair of members is compared in the methods that have both. The methods disagree on it if two put it in opposite orders, each by more than any stated margin, and it's otherwise too close to tell if one is within that margin. Signs are counted likewise. A percentage is null where the mean size is within the margin. Agreement between methods doesn't show that they're right.", "quantities": [{"quantity": "1000 over the mean static permittivity", "methods_and_checks": ["DFT in VASP at 0 K, in small ordered cells, from structures that the learned potential PET-MAD proposed. Each functional has its own relaxations. A ferroelectric cell's permittivity is that of one frozen domain. So a dopant or strain that makes it more polar can lower it here, and yet raise it at room temperature, by bringing the Curie point nearer. No such permittivity has a check against measurements. Of the checks against measurements that bear on such cells, r²SCAN+rVV10 passed 2 and missed none, as the members' records say."], "members": [{"member": "1", "r²SCAN+rVV10": 68.5, "PBEsol": 67.1, "LDA": 71.0}, {"member": "2", "note": "By formal charges, its ions' shifts give a polarisation in µC/cm² of 2.4 in r²SCAN+rVV10, 3.9 in PBEsol and 3.8 in the LDA.", "r²SCAN+rVV10": 63.1, "PBEsol": 61.7, "LDA": 65.3}, {"member": "3", "note": "Its own record lists a doubt.", "r²SCAN+rVV10": 62.5, "PBEsol": 60.4, "LDA": 63.9}, {"member": "4", "note": "By formal charges, its ions' shifts give a polarisation in µC/cm² of 1.4 in r²SCAN+rVV10, 2.3 in PBEsol and 2.3 in the LDA.", "r²SCAN+rVV10": 63.2, "PBEsol": 60.7, "LDA": 64.4}, {"member": "∞, the perovskite", "r²SCAN+rVV10": 62.4, "PBEsol": 58.4, "LDA": 62.4}], "agreement": {"margin": 0.6, "all methods": {"on_each_member's_sign": {"agree": 5, "disagree": 0}, "on_each_pair's_order": {"agree": 6, "disagree": 0, "too_close_to_tell": 4}}, "PBEsol against r²SCAN+rVV10": {"on_each_member's_sign": {"agree": 5, "disagree": 0}, "on_each_pair's_order": {"agree": 6, "disagree": 0, "too_close_to_tell": 4}, "mean_difference": -2.28, "mean_absolute_difference_as_percent_of_the_mean_size": 3.6, "mean_absolute_difference_in_changes_between_members_as_percent_of_their_mean_size": 48.8}, "LDA against r²SCAN+rVV10": {"on_each_member's_sign": {"agree": 5, "disagree": 0}, "on_each_pair's_order": {"agree": 6, "disagree": 0, "too_close_to_tell": 4}, "mean_difference": 1.46, "mean_absolute_difference_as_percent_of_the_mean_size": 2.3, "mean_absolute_difference_in_changes_between_members_as_percent_of_their_mean_size": 46.5}}}, {"quantity": "the permittivity between fields of ±1 MV/cm along the most polarisable axis", "methods_and_checks": ["DFT in VASP at 0 K, in small ordered cells, from structures that the learned potential PET-MAD proposed. Each functional has its own relaxations. For such cells it has no check against measurements."], "members": [{"member": "1", "r²SCAN+rVV10": 16.5, "PBEsol": 16.5, "LDA": 15.6}, {"member": "2", "r²SCAN+rVV10": 17.6, "PBEsol": 17.7, "LDA": 16.6}, {"member": "3", "note": "Its own record lists a doubt.", "r²SCAN+rVV10": 17.3, "PBEsol": 17.7, "LDA": 16.6}, {"member": "4", "r²SCAN+rVV10": 16.8, "PBEsol": 17.2, "LDA": 16.2}, {"member": "∞, the perovskite", "r²SCAN+rVV10": 16.3, "PBEsol": 18.0, "LDA": 16.7}], "agreement": {"margin": 0.5, "all methods": {"on_each_member's_sign": {"agree": 5, "disagree": 0}, "on_each_pair's_order": {"agree": 2, "disagree": 0, "too_close_to_tell": 8}}, "PBEsol against r²SCAN+rVV10": {"on_each_member's_sign": {"agree": 5, "disagree": 0}, "on_each_pair's_order": {"agree": 2, "disagree": 0, "too_close_to_tell": 8}, "mean_difference": 0.52, "mean_absolute_difference_as_percent_of_the_mean_size": 3.1, "mean_absolute_difference_in_changes_between_members_as_percent_of_their_mean_size": 108.8}, "LDA against r²SCAN+rVV10": {"on_each_member's_sign": {"agree": 5, "disagree": 0}, "on_each_pair's_order": {"agree": 2, "disagree": 0, "too_close_to_tell": 8}, "mean_difference": -0.56, "mean_absolute_difference_as_percent_of_the_mean_size": 4.3, "mean_absolute_difference_in_changes_between_members_as_percent_of_their_mean_size": 91.2}}}, {"quantity": "the gap, in eV", "methods_and_checks": ["DFT in VASP at 0 K, in small ordered cells, from structures that the learned potential PET-MAD proposed. Each functional has its own relaxations, but for the hybrids and any G₀W₀, which are on the r²SCAN+rVV10 structures. Of the checks against measurements that bear on such cells, HSE06 passed 1 and missed none, as the members' records say."], "members": [{"member": "1", "r²SCAN+rVV10": 3.64, "PBEsol": 2.92, "LDA": 3.17, "HSE06": 4.65, "dielectric-dependent hybrid": 5.39}, {"member": "2", "r²SCAN+rVV10": 3.21, "PBEsol": 2.47, "LDA": 2.74, "HSE06": 4.21, "dielectric-dependent hybrid": 4.86}, {"member": "3", "note": "Its own record lists a doubt.", "r²SCAN+rVV10": 2.99, "PBEsol": 2.27, "LDA": 2.54, "HSE06": 3.97, "dielectric-dependent hybrid": 4.58}, {"member": "4", "r²SCAN+rVV10": 2.89, "PBEsol": 2.18, "LDA": 2.45, "HSE06": 3.86, "dielectric-dependent hybrid": 4.43}, {"member": "∞, the perovskite", "r²SCAN+rVV10": 2.67, "PBEsol": 2.01, "LDA": 2.27, "HSE06": 3.63, "dielectric-dependent hybrid": 4.14}], "agreement": {"margin": 0.02, "all methods": {"on_each_member's_sign": {"agree": 5, "disagree": 0}, "on_each_pair's_order": {"agree": 10, "disagree": 0}}, "PBEsol against r²SCAN+rVV10": {"on_each_member's_sign": {"agree": 5, "disagree": 0}, "on_each_pair's_order": {"agree": 10, "disagree": 0}, "mean_difference": -0.71, "mean_absolute_difference_as_percent_of_the_mean_size": 23.1, "mean_absolute_difference_in_changes_between_members_as_percent_of_their_mean_size": 7.5}, "LDA against r²SCAN+rVV10": {"on_each_member's_sign": {"agree": 5, "disagree": 0}, "on_each_pair's_order": {"agree": 10, "disagree": 0}, "mean_difference": -0.446, "mean_absolute_difference_as_percent_of_the_mean_size": 14.5, "mean_absolute_difference_in_changes_between_members_as_percent_of_their_mean_size": 7.5}, "HSE06 against r²SCAN+rVV10": {"on_each_member's_sign": {"agree": 5, "disagree": 0}, "on_each_pair's_order": {"agree": 10, "disagree": 0}, "mean_difference": 0.984, "mean_absolute_difference_as_percent_of_the_mean_size": 31.9, "mean_absolute_difference_in_changes_between_members_as_percent_of_their_mean_size": 5.8}, "dielectric-dependent hybrid against r²SCAN+rVV10": {"on_each_member's_sign": {"agree": 5, "disagree": 0}, "on_each_pair's_order": {"agree": 10, "disagree": 0}, "mean_difference": 1.6, "mean_absolute_difference_as_percent_of_the_mean_size": 51.9, "mean_absolute_difference_in_changes_between_members_as_percent_of_their_mean_size": 29.6}}}]}